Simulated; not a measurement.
{"formula": "SrY2O4", "space_group": "Pnma", "property": "point defect", "of": {"defect": "Mg on Y's site", "site": ["Y", "4c", 0.0769, 0.25, 0.3879]}, "method": {"name": "HSE06 supercell at one k-point, with the atoms relaxed from where r²SCAN left them after a search in PBEsol, and corrected for its size, with r²SCAN's changes of energy in a larger supercell of 168 atoms", "program": "VASP 6.6.1, with our DFT code for the band gap and the permittivities, and pydefect 0.10.1 for the correction", "known_error": "Only two deep acceptors' levels were checked, which were 0.06 and 0.13 eV deeper than measured; it binds localised holes less deeply than our study in r²SCAN, by up to 2 eV in the widest gaps; those tests had no larger supercell and no relaxation in the hybrid."}, "notes": ["This Mg has no valence electron left to give once the defect's charge is −1, so at +1 the further holes are on the host's atoms. Only the nearest neighbours are listed, so longer bonds may be left out. An element's sites are numbered in the order in which the structure lists them.", "The remaining notes are on the crystal's structure and ground state.", "The gap in r²SCAN is typically 20 to 30% too narrow, by our tests."], "caution": "Some of these results are doubtful; see the notes after them.", "structure": {"cell": {"a": 10.072, "b": 3.409, "c": 11.92}, "sites": [["Sr", "4c", 0.2472, 0.25, 0.1496], ["Y", "4c", 0.0769, 0.25, 0.3879], ["Y", "4c", 0.0771, 0.25, 0.8895], ["O", "4c", 0.075, 0.25, 0.5773], ["O", "4c", 0.2886, 0.25, 0.8249], ["O", "4c", 0.3742, 0.25, 0.5199], ["O", "4c", 0.4853, 0.25, 0.2839]], "relaxed_in": "r²SCAN", "starting_structure": "a measured one from the Crystallography Open Database"}, "values": {"host_band_gap_eV": 5.34, "stable_charges": [1, -1], "transition_levels": [{"charges": "+1/-1", "above_valence_band_eV": 0.97, "below_conduction_band_eV": 4.37}]}, "ground_state": {"method": "r²SCAN", "program": "our DFT code", "energy_above_hull_meV_per_atom": 0, "magnetic_order": "none"}, "notes_on_the_results": {"notes": ["Charges from +1 to −1 were calculated, in a supercell of 84 atoms whose images lie 10.1 Å apart. There, at one mean-value k-point, away from Γ, VASP relaxed 43 defect structures with PBEsol, and then, with r²SCAN, the best at each charge that the defect held. A relaxation stops, often at its first step in the second functional, once it is predicted to gain under 4 meV more in the first or 8 meV in the second, and that gain is counted. One that runs out of steps may have up to 50 meV left. The size correction (after Kumagai and Oba) uses a static permittivity of 17 to 22 by axis. Each of two sites of Y had its own search through the charges. The numbers here are for the site Y1, on which the defect costs least in r²SCAN, to within 0.05 eV, at a charge of 0.", "VASP then relaxed the perfect cell and four of the defect's structures in HSE06, on the same lattice. The perfect cell's atoms moved by up to 0.02 Å, which gained 0.03 eV, and the defect's structures were given the same moves beforehand. The valence-band top is the perfect cell's highest level, moved by r²SCAN's step from its k-point to the true top. The gap of 5.34 eV is HSE06's by our DFT code on r²SCAN's structure, plus the 0.03 eV by which relaxing widened it at the cell's k-point.", "With r²SCAN, VASP also relaxed the states that are stable or nearly so in a larger supercell, of 168 atoms whose images lie 14.4 Å apart, and corrected them likewise. That changed their energies by −0.02 eV at +1, −0.04 eV at 0 and −0.04 eV at −1. HSE06 wasn't run in that cell, and its energies at those charges are given the same changes.", "As the Fermi level rises through the gap, the defect's charge goes from +1 to −1. (+1/−1) lies 0.97 eV above the valence-band top and 4.37 eV below the conduction-band bottom. It takes more than one electron at once (negative U), and there the charge 0 lies 0.24 eV higher.", "Counting from the valence-band top, the study from r²SCAN's energies, in HSE06's gap of 5.31 eV on r²SCAN's structure, has (+1/0) unsettled at 0.67 eV; (0/−1) at 1.09 eV. That study's energy at a charge of 0 isn't plain r²SCAN's, whose self-interaction tends to spread a carrier. The trapped hole's energy is taken from its orbital, as calculated in the same structure without that carrier.", "At a charge of −1, it has 6 O at 2.13 to 2.37 Å, where Y had 6 O at 2.24 to 2.32 Å. At a charge of +1, it has 6 O at 1.98 to 2.47 Å, where Y had 6 O at 2.24 to 2.32 Å, and lies 0.4 Å off the site, and 2 O atoms have moved 0.7 to 0.8 Å towards the defect's site, and two O have formed a bond of 1.52 Å.", "The defect's own relaxation in HSE06 gained 0.03 eV at +1, 0.03 eV at 0 and 0.00 eV at −1. With self-interaction taken out, the study in r²SCAN traps a hole 1.09 eV from the valence-band top, at a charge of 0. Methods can differ by half an eV or more on such a carrier, even on one structure.", "The following capture's numbers are only for information, and aren't settled, since one of its two states isn't counted as stable. At a charge of 0 the defect can capture an electron from the conduction-band bottom, which frees 4.60 eV. The atoms then move, by 3.3 amu^½ Å in mass-weighted distance, and give 1.33 eV to phonons, so the emission peaks at 3.27 eV. Of that relaxation, 0.34 eV is the correction for the cell's size, mostly for the ions' polarisation beyond it. The motion and its forces are only those within the cell. By the forces that set off that motion, the phonons' mean energy is 44 meV, and so the Huang–Rhys factor is 30. That makes the band 0.57 eV wide at half its height in the cold, and 0.69 eV at 300 K. The two states' parabolas cross 2.0 eV up, which is the classical barrier to capture without light. Any error in HSE06's gap passes into these energies. This capture is at the level (0/−1), 0.73 eV above the valence-band top and 4.60 eV below the conduction-band bottom. That isn't among the levels above, since the state at a charge of 0 misses being stable by 0.24 eV where it comes nearest. In that state, with one unpaired electron and 71% of the atoms' spin on one O, it has 5 O at 1.99 to 2.30 Å, where Y had 6 O at 2.24 to 2.32 Å (of which 1 O is now 2.74 Å away), and lies 0.3 Å off the site.", "The levels on the other site are only for information, and are from r²SCAN's energies in the first supercell, counted from HSE06's valence-band top. On Y2 it costs 0.04 eV more in mid-gap, and has (+1/0) unsettled at 0.49 eV; (0/−1) at 1.03 eV.", "HSE06 often makes so wide a gap too narrow, by a few tenths of an eV or, in the widest, by over 2 eV, so levels may lie further from one edge or both than is given, and one just inside the true gap may be missed."]}, "run_times": {"this_property": ["Our DFT code, r²SCAN single point (28 atoms, 24 k-points): 5 s on 16 vCPUs (AMD EPYC).", "Our DFT code, HSE06 single point with band energies (28 atoms, 12 k-points, bands at 5 k-points): 2.6 min on 16 vCPUs (AMD EPYC).", "Our DFT code, r²SCAN single point with band energies (28 atoms, 48 k-points, bands at 4 k-points): 25 s on 4 vCPUs (Intel Xeon 6975P-C).", "Our DFT code, r²SCAN DFPT Γ-point phonons, permittivity and Born charges with their ground state (28 atoms, 24 k-points, further k-points of its own for the field's response): 80 s on 16 vCPUs (AMD EPYC).", "pydefect, finite-size charge corrections, 64 runs: 2 to 7 s each on 4 vCPUs, summing to 3.6 min.", "Its runs, timed or not, include those on the perfect crystal, and the semilocal search for the defect's structures."]}}